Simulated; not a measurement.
{"formula": "RhGe", "space_group": "Pnma", "property": "a structure, formation energy and energy above competing phases from up to four learned potentials", "method": {"name": "a look by learned potentials, starting from the crystal as relaxed in r²SCAN", "program": "UPET 0.3.1; MACE 0.3.16; ASE 3.30", "run_in": "the learned potential PET-MAD", "as_run": ["Learned potentials relaxed the crystal again, with its symmetry kept, so the structure and all values here come from their relaxations and not from DFT's. They give no moments and no gap. This is PET-MAD's structure."], "in_general": "Up to four learned potentials, and not DFT, relax the crystal, its elements and its likeliest competing phases: PET-MAD 1.6 and PET-OMATPES, which learned r²SCAN, and PET-OMat and MACE-MPA-0, which learned PBE. The first that suits it gives the values. None has dispersion or tells magnetic orders apart. For nine in ten dense, nonmagnetic crystals, volume was within 1% of r²SCAN's, and energy above competing phases within 25 meV per atom. ASE relaxes each structure, and our own scripts compare their energies. A gas is taken as a solid, with a fixed correction to r²SCAN's gas in the potentials that learned that functional."}, "notes": ["potential | learned from | space group | volume (Å³ per atom) | formation energy (eV per atom) | height above the lowest mixture (meV per atom)", "Fixed settings of the potentials' relaxations of a crystal and its competing phases, unless a run says otherwise: BFGS moves the atoms and the cell together, in steps of up to 0.15 Å, until the forces are under 0.003 eV/Å or ten energies in a row lie within 0.04 meV per atom. It stops after 300 steps, or fewer in a cell of over 20 atoms, and has then settled only if its energy moved by under 2 meV per atom in the last fifth of those steps."], "values": {"volume_in_a_learned_potential_at_its_own_relaxed_structure_in_Å³_per_atom": 15.28, "formation_energy_in_a_learned_potential_at_its_own_relaxed_structures_in_eV_per_atom": -0.566, "energy_above_competing_phases_in_a_learned_potential_at_its_own_relaxed_structures_in_meV_per_atom": -81}, "structure": {"cell": {"a": 5.654, "b": 3.334, "c": 6.412}, "sites": [["Rh", "4c", 0.0043, 0.25, 0.204], ["Ge", "4c", 0.1925, 0.25, 0.5664]], "relaxed_in": "r²SCAN", "starting_structure": "a measured one from the Crystallography Open Database"}, "notes_on_the_results": {"notes": ["Learned potentials relaxed the crystal again, with its symmetry kept, so the structure and all values here come from their relaxations and not from DFT's. They give no moments and no gap. This is PET-MAD's structure.", "Relaxed RhGe: space group Pnma, 8 atoms in the primitive cell, 15.28 Å³ per atom, 9.54 g/cm³", "{\"group\": \"Pnma\", \"cell\": {\"a\": 5.594, \"b\": 3.444, \"c\": 6.345}, \"sites\": [[\"Rh\", \"4c\", 0.0016, 0.25, 0.2051], [\"Ge\", \"4c\", 0.1944, 0.25, 0.5727]]}", "Neighbours: Rh has 6 Ge at 2.46 to 2.57 Å and 4 Rh (2 at 2.85 and 2 at 3.12 Å). Ge has 6 Rh at 2.46 to 2.57 Å and 2 Ge at 2.92 Å.", "PET-MAD | r²SCAN | Pnma | 15.28 | −0.566 | −81", "PET-OMATPES | r²SCAN | Pnma | 15.08 | −0.564 | −73", "PET-OMat | PBE | Pnma | 15.52 | −0.533 | −56", "MACE-MPA-0 | PBE | Pnma | 15.47 | −0.569 | −78", "Each potential's energies are on its own scale. It relaxed the elements too, and the listed phases that were likeliest to compete: 5 compounds of other formulas. In PET-MAD the energy above these competing phases is −81 meV per atom, which is the height above the mixture.", "In each potential, the lowest mixture is 61% Rh₁₇Ge₂₂ (from the Materials Project, space group I-42d) and 39% Rh₃Ge₂ (structure by analogy, space group P-3m1), by atoms.", "Relaxing the crystal took 19 steps in PET-MAD, 16 steps in PET-OMATPES (from PET-MAD's result), 16 steps in PET-OMat and 18 steps in MACE-MPA-0."]}, "run_times": {"this_calculation": ["The learned potentials MACE-MPA-0, PET-MAD, PET-OMat and PET-OMATPES, relaxation in each, 10 runs: from 18 s (8 atoms) to 62 s (78 atoms) on 4 vCPUs (AMD EPYC), summing to 6.5 min."]}}